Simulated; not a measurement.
{"formula": "K2NaAcBr6", "space_group": "P2_1/c", "property": "orbital make-up of the electronic states", "method": {"name": "r²SCAN+rVV10, with Löwdin's projections of the states", "program": "our DFT code", "known_error": "In our tests on 61 crystals, our DFT code and VASP agreed within 0.05 eV on a centre and 1 point on a share nine times in ten, but another choice of orbitals often changes a share by 10 to 60% of itself, and typically moves a centre by 0.1 eV, or by 0.3 for an early metal's d and 0.7 for a metal's p."}, "notes": ["Our DFT code projects the states on free atoms' orbitals, made orthogonal by Löwdin's method, and our own script averages over energy, so counts and shares are approximate.", "A shell's centre is the mean energy of the middle 80% of its filled states, over all its element's atoms, and its marks are the means around their 10% and 90% points. Its count includes its share of the bonds, so a formally empty shell has one too.", "Energies are from the valence-band top, and states are counted down to −12 eV, or −17 for K 3p, Ac 6d and Br 4p. A shell may have gaps between its marks, so its centre is a mean and needn't be a level. Weight in a distant band can pull a mark far out, and the centre too.", "The shares of the highest filled and the lowest empty state are means over any states that are degenerate with them. Those within 0.3 eV can differ, since a flatter band nearby can outweigh that state.", "The d shell of Ac is wide enough to take in part of the neighbours' states, so its weight in the filled states can be too high.", "The f shell of Ac is empty in the free atom, so its count is mixed in from other states, and its weight in the filled states depends much on the projection.", "These states are calculated without spin–orbit coupling, which would split Br 4p.", "The remaining notes are on the crystal's structure and ground state.", "The gap of a halide in r²SCAN+rVV10 is typically 25 to 35% too narrow, by our tests.", "With spin–orbit coupling a gap in r²SCAN+rVV10 is usually too narrow, so it needn't be nearer the real one than the gap without."], "caution": "Some of these results are doubtful; see the notes after them.", "values": {"filled_shells": {"K 3p": {"electrons_per_atom": 6.0, "centre_eV": -11.56, "lower_mark_eV": -11.7, "upper_mark_eV": -11.5}, "Ac 6d": {"electrons_per_atom": 1.7, "centre_eV": null, "lower_mark_eV": null, "upper_mark_eV": -0.6}, "Ac 5f": {"electrons_per_atom": 0.4, "centre_eV": -0.56, "lower_mark_eV": -1.3, "upper_mark_eV": -0.1}, "Br 4p": {"electrons_per_atom": 5.5, "centre_eV": -0.74, "lower_mark_eV": -1.6, "upper_mark_eV": -0.2}}, "shares_within_0.3_eV_of_the_valence_band_top_percent": {"Br 4p": 97, "Ac 5f": 2, "Ac 6d": 1, "the rest": 1}, "shares_within_0.3_eV_of_the_conduction_band_bottom_percent": {"Ac 6d": 13, "Br 4p": 3, "the rest": 83}, "shares_of_the_highest_filled_state_percent": {"Br 4p": 95, "Ac 5f": 4, "the rest": 1}, "shares_of_the_lowest_empty_state_percent": {"Ac 6d": 1, "the rest": 99}}, "structure": {"cell": {"a": 7.571, "b": 8.243, "c": 13.193, "beta": 122.69}, "sites": [["K", "4e", 0.2061, 0.0917, 0.7435], ["Na", "2a", 0, 0, 0], ["Ac", "2d", 0.5, 0, 0.5], ["Br", "4e", 0.1126, 0.1912, 0.4373], ["Br", "4e", 0.2508, 0.6882, 0.4337], ["Br", "4e", 0.3767, 0.0444, 0.2424]], "relaxed_in": "r²SCAN+rVV10", "starting_structure": "a calculated one from the Alexandria database"}, "ground_state": {"method": "r²SCAN+rVV10", "program": "our DFT code", "energy_above_hull_meV_per_atom": 56, "magnetic_order": "none"}, "notes_on_the_results": {"notes": ["Part of Ac 6d lies far down, among the s bands, which pull its lower mark down to −13.0 eV, and can pull its centre too, which comes out at −3.00 eV, so neither is given as a value.", "The highest energy at which K 3p holds most of the states is −11.41 eV, and the next band begins 9.40 eV above that.", "The rest of the states lies in shells that aren't named, such as most elements' outer s, or in no orbital, as between the atoms. At the conduction-band bottom it is so large that the named shells are a poor description. Most metals' empty p shells aren't projected on, so their neighbours' counts and shares take in part of that weight."]}, "run_times": {"this_property": ["Our DFT code, r²SCAN+rVV10 single point with density of states (20 atoms, 36 k-points, 280-point k-mesh for the density of states): 89 s on 16 vCPUs (Intel Xeon)."]}}